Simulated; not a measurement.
{"formula": "NaCoZr2F11", "space_group": "C2/m", "property": "band gap", "method": {"name": "HSE06, without phonons or spin–orbit coupling", "program": "dft", "known_error": "In our tests on 44 magnetic insulators of 3d metals, HSE06 missed the measured gap, mostly an edge of absorption, by 0.7 eV on average, and was usually too wide."}, "notes": ["Whether the gap is direct is judged in the zone of the magnetic cell, which is twice as large as the crystal's primitive cell and folds its bands.", "Excitations within a partly filled d shell can absorb light far below this gap.", "The remaining notes are on the crystal's structure and ground state.", "r²SCAN+U can choose the wrong magnetic order, or give one to a crystal that really has none."], "caution": "The crystal's structure or ground state is in some doubt; see the notes after the results.", "structure": {"cell": {"a": 9.134, "b": 6.704, "c": 7.792, "beta": 116.32}, "sites": [["Na", "2a", 0, 0, 0], ["Co", "2c", 0, 0, 0.5], ["Zr", "4i", 0.4943, 0, 0.7646], ["F", "2d", 0, 0.5, 0.5], ["F", "4g", 0, 0.328, 0], ["F", "4i", 0.2467, 0, 0.6502], ["F", "4i", 0.2672, 0, 0.1078], ["F", "8j", 0.0167, 0.2039, 0.3109]], "relaxed_in": "r²SCAN+U (U = 2.3 eV on Co)", "starting_structure": "a measured one from the Crystallography Open Database"}, "values": {"band_gap_eV": 5.16, "gap_type": "indirect, but nearly direct", "least_direct_gap_eV": 5.18, "sizes_of_the_largest_moments_within_atomic_spheres_μB": {"Co": 2.67}}, "ground_state": {"method": "r²SCAN+U", "program": "dft", "energy_above_hull_meV_per_atom": 6, "band_gap_eV": 4.05, "magnetic_order": "antiferromagnetic", "kind_of_order_is_decided_in_this_method": false}, "notes_on_the_results": {"notes": ["The remaining notes are on the crystal's structure and ground state.", "The magnetic order is undecided, since the lowest states are too close to rank with confidence.", "The gap depends on the order: in r²SCAN+U and on the same k-points, another state, with a net moment of 3.0 μB per formula unit, has a gap that is 0.06 eV narrower."]}, "run_times": {"this_property": ["HSE06 single point with band energies (30 atoms, 12 k-points, bands at 6 k-points, spin-polarised): 1.8 min on 16 vCPUs (AMD EPYC)."]}}